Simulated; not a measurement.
{"formula": "BaAsSe3", "space_group": "P2_1/c", "property": "point defect", "of": {"defect": "S on Se's site", "site": ["Se", "4e", 0.1269, 0.1938, 0.9536]}, "method": {"name": "r²SCAN+rVV10 supercell at one k-point, searched from several starting structures in PBEsol, corrected for its size, and set against HSE06's band edges", "program": "VASP 6.6.1, with our DFT code for the band edges and the permittivity, and pydefect 0.10.1 for the correction"}, "notes": ["Charges from +2 to −2 were calculated, in a supercell of 60 atoms whose images lie 10.9 Å apart. There, at one mean-value k-point, away from Γ, VASP relaxed 19 defect structures with PBEsol, and then, with r²SCAN+rVV10, the best at each charge that the defect held. A relaxation stops, often at its first step in the second functional, once it is predicted to gain under 4 meV more in the first or 8 meV in the second, and that gain is counted. One that runs out of steps may have up to 50 meV left. The size correction (after Kumagai and Oba) uses a static permittivity of 9.6 to 11.0 by axis. Of three sites it is on the one that is lowest at a charge of 0, by 0.08 and 0.09 eV in PBEsol. Its other charges were started only there, and on another site its levels may differ.", "An electron that might trap itself beside it wasn't sought. Only the nearest neighbours are listed, so longer bonds may be left out. HSE06 often makes so wide a gap too narrow, by a few tenths of an eV or, in the widest, by over 2 eV, so levels may lie further from one edge or both than is given, and one just inside the true gap may be missed. The edges' error also passes into the formation energies of charged states, and of those with a shallow or localised carrier.", "The remaining notes are on the crystal's structure and ground state.", "The gap in r²SCAN+rVV10 is typically 20 to 30% too narrow, by our tests."], "caution": "Some of these results are doubtful; see the notes after them.", "values": {"host_band_gap_eV": 2.42, "stable_charges": [0], "further_charges_may_be_stable": true, "transition_levels": [], "formation_energy_with_fermi_level_at_valence_band_top_eV": {"0": 0.0}, "formation_energy_with_fermi_level_in_mid_gap_eV": 0.0, "growth_for_these_energies": {"favours_the_defect": "most", "chemical_potentials_from_elements_at_0_K_eV": {"S": -0.15, "Se": 0.0}, "in_equilibrium_with": ["the phases into which the crystal would decompose, in its place", "solid Ba₂As₂Se₅ from the Materials Project", "solid Ba₂As₂S₅ from the Materials Project"]}}, "structure": {"cell": {"a": 7.187, "b": 8.158, "c": 12.392, "beta": 124.15}, "sites": [["Ba", "4e", 0.207, 0.1025, 0.2495], ["As", "4e", 0.1257, 0.614, 0.067], ["Se", "4e", 0.1269, 0.1938, 0.9536], ["Se", "4e", 0.2936, 0.7083, 0.965], ["Se", "4e", 0.3602, 0.5047, 0.2722]], "relaxed_in": "r²SCAN+rVV10", "starting_structure": "a calculated one from the Alexandria database"}, "ground_state": {"method": "r²SCAN+rVV10", "program": "our DFT code", "energy_above_hull_meV_per_atom": 11, "magnetic_order": "none"}, "notes_on_the_results": {"notes": ["Aligned by the mean electrostatic potential, HSE06's valence-band top lies 0.28 eV below r²SCAN+rVV10's, and its conduction-band bottom 0.29 eV above r²SCAN+rVV10's, whose gap is 1.84 eV with the supercell's settings. Unless it is said below, a deep level stays put while those edges move, so its depth changes by that edge's shift.", "At a charge of 0, it has 1 As at 2.16 Å, where Se had 1 As at 2.30 Å. At a charge of −2, it has 1 As at 2.22 Å, where Se had 1 As at 2.30 Å, and lies 0.3 Å off the site.", "These energies put the crystal 11 meV per atom above its competing phases of other formulas, which is within the functional's error, so it is taken as level with them, which narrows the chemical potentials' range or fixes them.", "These further numbers aren't settled. With a calculated band mass of 1.3 free-electron masses, a hydrogen-like model would bind the hole at a charge of −1 by roughly 0.68 eV, though it doesn't hold for so tight an orbit.", "At a charge of −2, but for the move of the conduction-band bottom to HSE06's, electrons are bound hardly more deeply than in the perfect crystal, if at all, and may lie on the host. So that charge isn't counted. Whether a charge more negative than 0 is stable isn't known, since that turns on an energy that this method can't give.", "These numbers aren't settled, and are only for information. With the Fermi level at the valence-band top, the formation energy came out at 1.38 eV at a charge of +2 and 4.45 eV at −2. Counted from the valence-band top, the runs put the level (0/−2) at 2.23 eV."], "on_the_method": {"known_error": "This sort of defect wasn't checked systematically, but donors' levels deeper than 0.1 eV were 0.4 eV from measured ones on average, and anion vacancies' 0.6 eV; formation energies were 0.5 eV off for Schottky and Frenkel pairs, nearly all in halides, and a like calculation of neutral oxygen vacancies was 0.8 eV off."}}, "run_times": {"this_property": ["Our DFT code, r²SCAN single point (20 atoms, 24 k-points): 21 s on 4 vCPUs (AMD EPYC).", "Our DFT code, r²SCAN single point (20 atoms, 72 k-points): 15 s on 16 vCPUs (AMD EPYC).", "Our DFT code, r²SCAN single point with band energies, 4 runs (20 atoms): from 12 s (36 k-points, bands at 4 k-points) to 21 s (24 k-points, bands at 36 k-points) on 16 vCPUs (AMD EPYC), summing to 71 s.", "Our DFT code, HSE06 single point with band energies (20 atoms, 24 k-points, bands at 5 k-points): 5.6 min on 32 vCPUs (AMD EPYC).", "Our DFT code, r²SCAN DFPT Γ-point phonons, permittivity and Born charges with their ground state (20 atoms, 24 k-points, further k-points of its own for the field's response): 2.4 min on 16 vCPUs (AMD EPYC).", "pydefect, finite-size charge corrections, 17 runs: 2 to 3 s each on 4 vCPUs (AMD EPYC), summing to 41 s.", "Its runs, timed or not, include those on the perfect crystal, and any on an element, but not those behind its hull of competing phases."]}}